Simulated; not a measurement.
{"formula": "Ni3Cu", "space_group": "R-3m", "property": "surface energy and work function", "of": {"face": "(0 0 0 1)", "terminations": ["Ni, with Ni at 1.99 Å and Ni at 3.97 Å beneath it as cut", "Cu, with Ni at 2.06 Å beneath it as cut"]}, "method": {"name": "r²SCAN on a slab", "program": "dft", "known_error": "In our r²SCAN tests on four faces of Fe and Ni, work functions were 0.25 to 1.0 eV too low, and Fe's mean surface energy matched measurement; other magnets' are untested."}, "notes": ["The slab was started in the crystal's magnetic order, and no other was tried at the face.", "The surface stress is rough: in our test on one face of a metal, it went from 0.8 to 1.9 N/m with the mesh and the thickness.", "The moments are sizes, for each element's outermost atoms, however deep those lie. Each is within a sphere whose radius is about 0.4 of its atom's shortest bond, so a change in that bond at the face changes the value by that alone.", "The cut breaks 56.7 Ni–Cu (2.51 Å) bonds per nm², for the two new faces together.", "The slab's two sides differ, so its energy and stress are their means, and any pair of numbers is in the order of the terminations.", "The slab is bare and stoichiometric. A learned potential (PET-OMat) chose its cut and starting positions, from which r²SCAN relaxed it, with its middle held. A reconstruction may have been missed, and no other thickness was tried.", "The remaining notes are on the crystal's structure and ground state.", "r²SCAN can give a metal moments that are too large, or that the real one lacks, and can choose the wrong order."], "caution": "The crystal's structure or ground state is in some doubt; see the notes after the results.", "values": {"mean_surface_energy_J_per_m2": 1.8, "work_function_eV": [4.85, 4.96], "mean_tensile_surface_stress_averaged_over_directions_N_per_m": 1.9, "outer_atoms_move_out_from_slab_middle_A": [{"Ni": -0.01}, {"Cu": -0.01}], "moment_within_spheres_of_topmost_atoms_μB": [{"Ni": 0.86}, {"Ni": 0.7}], "their_moment_within_spheres_in_the_crystal_μB": [{"Ni": 0.7}, {"Ni": 0.7}]}, "structure": {"cell": {"a": 2.472, "c": 24.301}, "sites": [["Ni", "3a", 0, 0, 0], ["Ni", "6c", 0, 0, 0.2516], ["Cu", "3b", 0, 0, 0.5]], "relaxed_in": "r²SCAN", "starting_structure": "a calculated one from the Alexandria database", "slab": {"atoms": 8, "thickness_A": 16.2, "surface_cell": {"a": 2.47, "b": 2.47, "gamma": 120.0}}}, "ground_state": {"method": "r²SCAN", "program": "dft", "energy_above_hull_meV_per_atom": 26, "magnetic_order": "ferromagnetic", "kind_of_order_is_decided_in_this_method": false}, "notes_on_the_results": {"notes": ["The remaining notes are on the crystal's structure and ground state.", "The magnetic order is undecided, since the lowest states are too close to rank with confidence."]}, "run_times": {"this_property": ["The learned potential PET-OMat, first guess at the structure, which DFT may not use (4 atoms): 8 s on 4 vCPUs (AMD EPYC).", "The learned potential PET-OMat, screening and relaxations of candidate slabs, 3 runs (at most 96 atoms): from 19 s (1 face) to 93 s (13 faces) on 16 vCPUs (AMD EPYC), summing to 2.2 min.", "r²SCAN relaxation in a fixed cell, 4 runs (spin-polarised, cell with vacuum, 4 steps): from 19 s (8 atoms, 225 k-points) to 2.0 min (40 atoms, 45 k-points) on 16 vCPUs (AMD EPYC), summing to 5.5 min.", "r²SCAN single point, 4 runs (spin-polarised): from 47 s (8 atoms, 484 k-points, cell with vacuum) to 2.3 min (4 atoms, 5,082 k-points) on 4 vCPUs (AMD EPYC), summing to 5.8 min.", "r²SCAN single point, 4 runs (spin-polarised): from 75 s (8 atoms, 2,728 k-points) to 3.5 min (40 atoms, 88 k-points, cell with vacuum) on 16 vCPUs (AMD EPYC), summing to 9.8 min.", "Together these used 5.1 vCPU-hours.", "These runs were for 4 cuts of its faces together."]}}